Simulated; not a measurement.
{"formula": "Sc7GaS5", "space_group": "Cmcm", "property": "relaxed structure and formation energy", "method": {"name": "r²SCAN", "program": "dft", "known_error": "On compounds other than oxides and halides in our tests, it missed measured formation enthalpies by 0.06 eV per atom and volumes by 1.6% on average. Its competing phases and elements may have used any of our builds. Put on one zero, their energies agreed within 0.13 meV per atom in nine of ten, but about one magnetic run in fifty ended in another state."}, "notes": ["A learned potential took the relaxation's first steps, and DFT finished it. No distortion of lower symmetry was looked for, except any that an order of spins or orbitals brings, so the crystal may be unstable against one.", "The hull is built from a list of measured and predicted phases of these elements, in the same method. Most of those were relaxed by a learned potential and then loosely by DFT, which in a few left the potential's cell as it was.", "In our tests the cohesive energies of 22 transition metals missed by 0.4 eV per atom on average, and a compound carries its elements' errors in proportion.", "The states at the Fermi level are averaged over about 0.1 eV.", "A label such as Sc1 counts that element's sites, in the structure's order.", "The formation energy is relative to hcp Sc (ferromagnetic in r²SCAN, unlike the real metal; the moments lower that metal by about 40 meV per Sc atom), α-Ga and orthorhombic S₈.", "Our list of phases has no other structure of this formula, so none was compared."], "structure": {"cell": {"a": 3.651, "b": 12.184, "c": 21.807}, "sites": [["Sc", "4c", 0, 0.4789, 0.25], ["Sc", "8f", 0, 0.0921, 0.6127], ["Sc", "8f", 0, 0.1826, 0.177], ["Sc", "8f", 0, 0.3607, 0.5359], ["Ga", "4c", 0, 0.8077, 0.25], ["S", "4a", 0, 0, 0], ["S", "8f", 0, 0.275, 0.0723], ["S", "8f", 0, 0.4516, 0.6412]], "relaxed_in": "r²SCAN", "before_relaxation": {"source": "a calculated one from the Alexandria database", "space_group": "Cmcm", "cell": {"a": 3.657, "b": 12.215, "c": 21.825}, "sites": [["Sc", "4c", 0, 0.4781, 0.25], ["Sc", "8f", 0, 0.0915, 0.6129], ["Sc", "8f", 0, 0.1822, 0.1766], ["Sc", "8f", 0, 0.3617, 0.5358], ["Ga", "4c", 0, 0.8065, 0.25], ["S", "4a", 0, 0, 0], ["S", "8f", 0, 0.2753, 0.0723], ["S", "8f", 0, 0.4514, 0.6415]]}}, "values": {"formation_energy_eV_per_atom": -1.763, "energy_above_hull_meV_per_atom": 5, "cohesive_energy_eV_per_atom": 5.29, "band_gap_eV": 0.0, "states_at_fermi_level_per_eV_per_atom": 0.6, "unenhanced_sommerfeld_coefficient_mJ_per_K2_per_mol_of_atoms": 1.4, "density_g_per_cm3": 3.73, "volume_Å3_per_atom": 18.65, "magnetic_order": "none", "dimensions_of_bonding": 3, "is_polar": false, "nearest_neighbours_Å": {"Sc–S": 2.52, "Sc–Ga": 2.77}, "neighbours": {"Sc1": "2 S at 2.52 Å (141° apart), 2 Ga at 2.77 Å and 10 Sc (4 at 3.47, 4 at 3.61 and 2 at 3.65 Å)", "Sc2": "5 S (2 at 2.58, 2 at 2.59 and 1 at 2.70 Å), 1 Ga at 3.23 Å and 12 Sc at 3.58 to 3.76 Å", "Sc3": "3 S (1 at 2.55 and 2 at 2.57 Å), 2 Ga at 2.86 Å and 10 Sc at 3.18 to 3.65 Å", "Sc4": "6 S at 2.55 to 2.61 Å and 12 Sc at 3.61 to 3.76 Å [ScS₆ octahedron]", "Ga": "8 Sc (2 at 2.77, 4 at 2.86 and 2 at 3.23 Å)", "S1": "6 Sc (4 at 2.61 and 2 at 2.70 Å)", "S2 and S3": "6 Sc at 2.52 to 2.59 Å"}, "shortest_distances_of_other_pairs_Å": {"Ga–Ga": 3.65}, "lowest_mixture_of_other_formulas": [{"formula": "Sc6GaS4", "space_group": "Cmcm", "share_of_atoms": 0.846, "formation_energy_eV_per_atom": -1.703, "structure_is_from": "Alexandria"}, {"formula": "ScS", "space_group": "P6_3/mmc", "share_of_atoms": 0.154, "formation_energy_eV_per_atom": -2.123, "structure_is_by_analogy": true}], "energy_above_that_mixture_meV_per_atom": 5}, "notes_on_the_results": {"notes": ["Through its 2 to 6 S, each Sc shares edges with 0 to 12 Sc, and corners with 6 to 10 Sc (Sc–S–Sc 86 to 180°). That count leaves out Ga.", "The relaxed crystal is itself among the listed phases, one from Alexandria.", "No lower state came from starting with parallel or opposed spins."]}, "run_times": {"relaxation_and_ground_state": ["The learned potential PET-MAD, first guess at the structure, which DFT may not use (26 atoms): 9 s on 4 vCPUs (Intel Xeon).", "r²SCAN single point (26 atoms, 24 k-points, spin-polarised): 35 s on 4 vCPUs (AMD EPYC).", "r²SCAN single point, 13 runs: from 10 s (26 atoms, 80 k-points, light settings) to 65 s (52 atoms, 40 k-points, spin-polarised, light settings) on 16 vCPUs (AMD EPYC), summing to 5.4 min.", "r²SCAN relaxation (26 atoms, 80 k-points, 5 steps): 21 s on 16 vCPUs (AMD EPYC).", "r²SCAN single point with band energies (26 atoms, 96 k-points, bands at 101 k-points): 33 s on 16 vCPUs (AMD EPYC).", "Together these used 1.7 vCPU-hours."]}}